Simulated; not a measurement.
{"formula": "Cu2O(SeO3)2", "space_group": "Pba2", "property": "refractive index and optical absorption", "method": {"name": "r²SCAN+rVV10 by independent particles, moved to HSE06's gap, without excitons, local fields, phonons or spin–orbit coupling", "program": "dft", "known_error": "In our tests on 54 crystals with direct gaps over 1.2 eV, it missed the refractive index measured below the gap by 3% on average, while Abbe numbers were about a quarter too high, and absorption near the edge was often only half the measured."}, "notes": ["The onsets share the error of HSE06's gap. In our tests on 80 compounds of Cu or Ag, HSE06 missed the measured gap by 0.35 eV on average, and was usually too narrow.", "Coordinates of k are in the reciprocal axes of the conventional cell.", "The remaining notes are on the crystal's structure and ground state.", "r²SCAN binds monovalent Cu in oxides too weakly against divalent Cu and the metal, by about 0.1 eV for each Cu atom in our test against measurement. So it makes Cu₂O unstable against CuO and Cu, though the real one is stable.", "r²SCAN+rVV10 puts Cu's and Ag's filled d levels too high, so such a compound's gap is typically 0.8 to 1.5 eV too narrow, and can close."], "caution": "Some of these results are doubtful; see the notes after them.", "values": {"refractive_index_at_long_wavelengths": 2.58, "electronic_permittivity": 6.64, "refractive_index_at_589_nm": 2.91, "refractive_index_at_589_nm_by_polarisation": {"along a": 3.18, "along b": 2.9, "along c": 2.64}, "birefringence_at_long_wavelengths": 0.484, "birefringence_at_589_nm": 0.538, "abbe_number": null, "onset_of_direct_absorption_at_1_per_μm_eV": 1.64, "onset_above_band_gap_eV": 0.01, "onset_of_direct_absorption_at_10_per_μm_eV": 2.25, "direct_absorption_at_589_nm_per_μm": 7.3, "efficiency_of_an_ideal_solar_cell_0.5_μm_thick_by_direct_absorption_percent": 29.2}, "structure": {"cell": {"a": 6.612, "b": 10.934, "c": 3.7}, "sites": [["Cu", "4c", 0.1839, 0.0654, 0], ["Se", "4c", 0.1012, 0.328, 0.2804], ["O", "2a", 0, 0, 0.6948], ["O", "4c", 0.0348, 0.2081, -0.0038], ["O", "4c", 0.1437, 0.6238, 0.3619], ["O", "4c", 0.1681, 0.426, 0.9408]], "relaxed_in": "r²SCAN+rVV10", "starting_structure": "a guess, made by putting other elements into another crystal's structure, and relaxing or resizing it with learned potentials"}, "ground_state": {"method": "r²SCAN+rVV10", "program": "dft", "energy_above_hull_meV_per_atom": 111, "magnetic_order": "none"}, "notes_on_the_results": {"notes": ["Every transition is moved up by 0.99 eV, which makes the least direct gap 1.63 eV, as in HSE06. That is also its band gap.", "The transition across r²SCAN+rVV10's least direct gap, at the zone-boundary point k = (0, 0, 0.5), is weak: its Kane energy 2|p|²/m is 0.07 eV, as a mean over polarisations (0.00 along a, 0.22 along b and 0.00 along c). No transition at that point up to 3.0 eV higher has a mean Kane energy of 1 eV.", "Some polarisation reaches 1 per μm at 1.63 eV, and at 1.91 eV all of them do, a spread of 0.28 eV. By axis, it is first reached at 1.75 eV along a, 1.63 eV along b and 1.91 eV along c.", "Up to 9 eV, the mean ε₂, smoothed by 0.1 eV, has peaks of 9.3 at 3.3 eV, 2.9 at 5.2 eV and 4.1 at 7.7 eV.", "Light of 589 nm lies above the direct gap, so the index there is the real part of a complex one, which we haven't tested and which can change fast with the wavelength. The mean index doesn't rise from 656 nm to 486, where it is 3.16 and 2.96, so it has no Abbe number.", "Sunlight (AM1.5G) offers 24.6 mA/cm² above the band gap of 1.63 eV, of which a film 500 nm thick on a mirror, with no reflection at its front, absorbs 23.9. With only the radiative loss of a perfect absorber with that gap, a film's efficiency would be 29.2%. That is as uncertain as the absorption near the edge.", "The shift exceeds the gap that it corrects, so the strength of the absorption near the edge is uncertain. Local fields would lower the index and the absorption most for light polarised perpendicular to its layers. In our tests on four layered semiconductors, that index less the one within the layers was 0.2 to 0.6 too high, so a large birefringence may be half the real one, and a small one many times too small or of the wrong sign."]}, "run_times": {"this_property": ["HSE06 single point with band energies (22 atoms, 64 k-points, bands at 2 k-points): 54 s on 16 vCPUs (AMD EPYC).", "r²SCAN+rVV10 single point with independent-particle optics (22 atoms, 120 k-points, 30-point k-mesh for the optics, 173 bands, k·p interpolation between the k-points): 31 s on 16 vCPUs (AMD EPYC).", "r²SCAN+rVV10 single point with independent-particle optics (22 atoms, 120 k-points, 1 k-point for the optics, 28 empty bands): 38 s on 16 vCPUs (AMD EPYC).", "Together these used 33 vCPU-minutes."]}}